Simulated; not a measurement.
{"formula": "TaRh3Zn2", "space_group": "Cmmm", "property": "optical response and colour of a metal", "method": {"name": "r²SCAN", "program": "dft", "known_error": "In our tests on 21 metals, its reflectance near 633 nm missed the measured one by 4 percentage points in the median, but by 19 to 28 in copper, TiN and AuAl₂, and in an earlier test by 38 in VN."}, "notes": ["The spectrum is that of independent particles, without local fields or spin–orbit coupling. The free electrons' damping isn't calculated, but taken as 0.1 eV. The transitions between bands are smeared by 0.1 eV, and their lifetimes, which would smooth peaks and dips, are left out.", "A reflectance is a flat surface's at normal incidence, and the colour is that of its mirror reflection in daylight. They and ε are means over polarisations. The film is free-standing and has that mean ε, and the sunlight is AM1.5G. The sphere is far smaller than the wavelength, and a value for a range is a mean over photon energy. The dip is the lowest clear local minimum from 390 to 750 nm, and its place is only rough.", "The lowest plasmon is taken as the first energy at which ε₁ rises through zero with an ε₂ under 2, or under 5 if that zero is sharp. The strongest peak of energy loss can lie far higher. Over 8 eV ε₁ often grazes zero, so the plasmon can be many eV wide, and another zero could have counted. Its energy hasn't been tested against measurement."], "values": {"unscreened_plasma_energy_of_free_electrons_eV": 2.73, "least_unscreened_plasma_energy_over_polarisations_eV": 2.3, "polarisation_of_plasmon_and_onset": "along b", "lowest_plasmon_eV": 14.19, "interband_onset_eV": null, "reflectance_percent": {"450 nm": 49, "550 nm": 47, "633 nm": 49, "650 nm": 49}, "permittivity_at_633_nm": {"ε1": 9.3, "ε2": 20}, "dip_in_reflectance": {"wavelength_nm": 570, "reflectance_percent": 47}, "interband_ε2": {"0.5 eV": 44, "0.75 eV": 35, "1 eV": 30, "1.25 eV": 23, "1.5 eV": 20, "2 eV": 19, "3 eV": 21, "5 eV": 12}, "colour_CIELAB": {"L*": 75, "a*": 1, "b*": -2, "C*": 2}, "sunlight_absorbed_by_an_opaque_piece_percent": 48, "daylight_through_a_10_nm_film_percent": 23, "width_of_hyperbolic_range_eV": 0.0, "absorption_of_a_small_sphere_in_water_um2_per_um3": {"400 to 700 nm": 9.6, "700 to 1350 nm": 5.0}, "mean_interband_ε2_from_800_to_2500_nm": 29}, "structure": {"cell": {"a": 4.342, "b": 13.01, "c": 6.024}, "sites": [["Ta", "4i", 0, 0.1586, 0], ["Rh", "4k", 0, 0, 0.2591], ["Rh", "8n", 0, 0.3318, 0.2484], ["Zn", "2b", 0.5, 0, 0], ["Zn", "2c", 0.5, 0, 0.5], ["Zn", "4j", 0, 0.1694, 0.5]], "relaxed_in": "r²SCAN", "starting_structure": "a calculated one from the Alexandria database"}, "ground_state": {"method": "r²SCAN", "program": "dft", "energy_above_hull_meV_per_atom": 7, "magnetic_order": "none"}, "notes_on_the_results": {"notes": ["The free electrons' plasma energy is 2.73 eV (2.9 along a, 3.0 along b and 2.3 along c). The plasmon is given for light polarised along b, where the crystal conducts best. That polarisation's ε₁ first rises through zero at 0.64 eV, but with an ε₂ of 37 that is too damped to count as a plasmon. The lowest zero that is sharp, or has little loss, is the plasmon at 14.19 eV.", "For light polarised along b, the ε₂ of the transitions between bands is already over 1 at 0.3 eV, the lowest energy that is looked at, so no onset is given. A clear window, in which it stays under 1 just above the plasmon, is looked for only where the plasmon lies under 5 eV.", "At 633 nm, depending on the polarisation, it reflects 47% along a, 48% along b and 51% along c, a contrast of 4 points.", "The absorption of a small sphere of it in water has no strong, clear peak between 0.5 and 5 eV, but rises to 46 μm² per μm³ by 5 eV. The sphere's plasmon needs ε₁ near −3.5 and a small ε₂.", "From 3.60 eV to 4.08 eV, ε₁ is negative for one polarisation and positive for another, and that is the widest of several such stretches. But to count as hyperbolic it has to be larger in size than ε₂ in both, and no such range is 0.05 eV wide. Within that stretch it comes nearest at 3.73 eV, where ε is −1.2 + 19i along a, −0.30 + 17i along b and 1.2 + 18i along c."]}, "run_times": {"this_property": ["r²SCAN single point with independent-particle optics (12 atoms, 360 k-points, 180-point k-mesh for the optics, 182 bands, k·p interpolation between the k-points): 2.8 min on 4 vCPUs (AMD EPYC)."]}}